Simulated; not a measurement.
{"formula": "Au8Sn2Ge", "space_group": "C2/m", "property": "Mössbauer parameters", "of": {"nucleus": "197Au"}, "method": {"name": "r²SCAN", "program": "dft", "known_error": "Those of linear gold(I) were 11 to 38% too small, and those of square-planar gold(III) up to 1.9 mm/s off, most of all where the measured one is near zero."}, "notes": ["Spin–orbit coupling is left out, which can move the gradients at and beside Au and Sn. In our tests it moved some heavy elements' by next to nothing, and Bi's in Bi₂Se₃ by over half."], "caution": "Some of these results are doubtful; see the notes after them.", "structure": {"cell": {"a": 20.042, "b": 5.514, "c": 4.151, "beta": 99.67}, "sites": [["Au", "4i", 0.0803, 0, 0.5714], ["Au", "4i", 0.4541, 0, 0.2222], ["Au", "8j", 0.1558, 0.247, 0.149], ["Sn", "4i", 0.2811, 0, 0.2989], ["Ge", "2a", 0, 0, 0]], "relaxed_in": "r²SCAN", "starting_structure": "a calculated one from the Alexandria database"}, "values": {"sites": {"Au1": {"isomer_shift_mm_per_s": null, "quadrupole_splitting_mm_per_s": -0.6, "Vzz_1e21_V_per_m2": -5.51, "asymmetry": 0.41, "Vzz_axis": "at 18° to its shortest bond (to Ge)"}, "Au2": {"isomer_shift_mm_per_s": null, "quadrupole_splitting_mm_per_s": -0.76, "Vzz_1e21_V_per_m2": -6.83, "asymmetry": 0.56, "Vzz_axis": "at 14° to its shortest bond (to Au)"}, "Au3": {"isomer_shift_mm_per_s": null, "quadrupole_splitting_mm_per_s": -2.19, "Vzz_1e21_V_per_m2": -19.7, "asymmetry": 0.53, "Vzz_axis": "towards a neighbouring Au"}}}, "ground_state": {"method": "r²SCAN", "program": "dft", "energy_above_hull_meV_per_atom": 102, "magnetic_order": "none"}, "notes_on_the_results": {"notes": ["The parameters are for atoms at rest. Velocities are for the γ ray of 77.3 keV. The splitting has the sign of eQVzz, for the ground level's tabulated quadrupole moment Q of +547 mb (Stone, IAEA, INDC(NDS)-0833, 2021). A site's number counts its element's sites in the structure's order.", "At Au1 the isomer shift comes out as +1.63 mm/s.", "At Au1, a coarser mesh of k-points changes the quadrupole splitting by 0.07 mm/s.", "At Au2 the isomer shift comes out as +0.87 mm/s.", "At Au2, a coarser mesh of k-points changes the quadrupole splitting by 0.04 mm/s.", "At Au3 the isomer shift comes out as +1.72 mm/s.", "By Löwdin's projections in the DFT code, Au1's d orbitals hold 9.68 electrons, and dxy + dx²−y² − (dxz + dyz)/2 − dz² is +0.08, with z along the axis of Vzz; Au2's d orbitals hold 9.77 electrons, and dxy + dx²−y² − (dxz + dyz)/2 − dz² is +0.02, with z along the axis of Vzz; Au3's d orbitals hold 9.67 electrons, and dxy + dx²−y² − (dxz + dyz)/2 − dz² is +0.01, with z along the axis of Vzz. These counts move charge from anions to cations, so they compare only between sites with like neighbours, and to about 0.03 electron. A positive imbalance makes Vzz more positive, but uneven p orbitals, which aren't counted, often outweigh it.", "The isomer shift is against a source in Pt, from the density at the nucleus by a straight line that is fitted to the measured shifts of 12 sites. It misses those by nearly a fifth of their range, so the shift isn't given as a value.", "The remaining notes are on the crystal's structure and ground state.", "The crystal's relaxation moved far from the starting structure."]}, "run_times": {"this_property": ["r²SCAN single point with electric field gradients (11 atoms, 972 k-points): 63 s on 16 vCPUs (Intel Xeon).", "r²SCAN single point with electric field gradients on a coarser k-mesh as a check (11 atoms, 405 k-points): 77 s on 4 vCPUs (Intel Xeon).", "r²SCAN single point (11 atoms, 405 k-points): 40 s on 16 vCPUs (Intel Xeon).", "Together these used 33 vCPU-minutes."]}}